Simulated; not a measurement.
{"formula": "Sr7Ca2", "space_group": "P-62m", "property": "orbital make-up of the electronic states", "method": {"name": "r²SCAN, with Löwdin's projections of the states", "program": "our DFT code", "known_error": "In our tests on 61 crystals, our DFT code and VASP agreed within 0.05 eV on a centre and 1 point on a share nine times in ten, but another choice of orbitals often changes a share by 10 to 60% of itself, and typically moves a centre by 0.1 eV, or by 0.3 for an early metal's d and 0.7 for a metal's p."}, "notes": ["Our DFT code projects the states on free atoms' orbitals, made orthogonal by Löwdin's method, and our own script averages over energy, so counts and shares are approximate.", "Densities of states are of both spins, and are converged to about 5%, except beside narrow peaks and in dips. Those at the Fermi level are averaged over about 0.1 eV, so beside a steep edge they take in its tail.", "The rest of the states lies in shells that aren't named, such as most elements' outer s, or in no orbital, as between the atoms. Most metals' empty p shells aren't projected on, so their neighbours' counts and shares take in part of that weight.", "The empty d shells of Sr and Ca are projected on for the shares, and not for the counts.", "The d shells of Sr and Ca are wide enough to take in part of the neighbours' states, so their weight at the Fermi level can be too high."], "caution": "The crystal's structure or ground state is in some doubt; see the notes after the results.", "structure": {"cell": {"a": 11.631, "c": 4.144}, "sites": [["Sr", "1a", 0, 0, 0], ["Sr", "3f", 0.3602, 0, 0], ["Sr", "3g", 0.6871, 0, 0.5], ["Ca", "2d", "1/3", "2/3", 0.5]], "relaxed_in": "r²SCAN", "starting_structure": "a calculated one from the Alexandria database"}, "values": {"states_at_the_fermi_level_per_eV_per_atom": 1.02, "mean_states_per_eV_per_atom_in_ranges_from_the_fermi_level": {"−1.5 to 0 eV": 0.82, "−0.3 to 0 eV": 0.79, "0 to 0.3 eV": 1.47, "0 to 1.5 eV": 1.5}, "shares_at_the_fermi_level_percent": {"Sr 4d": 68, "Ca 3d": 13, "the rest": 19}, "states_at_the_fermi_level_per_eV_per_atom_of_its_element": {"Sr 4d": 0.89, "Ca 3d": 0.58}}, "ground_state": {"method": "r²SCAN", "program": "our DFT code", "energy_above_hull_meV_per_atom": 24, "magnetic_order": "antiferromagnetic"}, "notes_on_the_results": {"notes": ["This analysis names no shell of its elements.", "Within 1.5 eV of the Fermi level the density of states, per eV and atom and averaged over about 0.1 eV, is highest (1.77) at +0.95 eV. Within 1.5 eV of the Fermi level it is lowest (0.64) at the lower end of that range.", "The remaining notes are on the crystal's structure and ground state.", "Another structure of this formula, one from Alexandria in space group P-31m, lies 7 meV per atom below the crystal.", "Only some starts reach its moments, and DFT often gives such a metal moments that the real one lacks, so this one's may not be real.", "In its magnetic order, a distortion shifts atoms by up to 0.03 Å, which is averaged out in the structure that is given."]}, "run_times": {"this_property": ["Our DFT code, r²SCAN single point with density of states, 2 runs (18 atoms, 384-point k-mesh for the density of states, spin-polarised): 16 min (81 k-points) and 38 min (195 k-points) on 16 vCPUs (AMD EPYC)."]}}